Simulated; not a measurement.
{"subject": "Diffusion of one C adatom on Zn(0001)", "series": ["Adatoms on Zn(0001), in which the adatom changes", "C adatoms on metals' close-packed faces, in which the substrate's metal changes"], "substrate": "The cell has Zn₆₄ and one adatom, in 10.38 × 10.38 Å at 60°, and is 22.8 Å high. It was cut from the hcp crystal (a = 2.594 Å in r²SCAN+rVV10, and r²SCAN+rVV10's c/a of 1.881), with close-packed rows along x, and its lowest 32 atoms are held. The clean slab was relaxed in each semilocal method, also from one random shake, which found nothing lower by over 0.02 eV. No other reconstruction was tried, whatever the real face does.", "method": {"r²SCAN+rVV10": "Plane-wave PAW in the DFT code, with a cutoff of 450 eV (the middle of a smooth one), 3 × 3 k-points centred on Γ, Gaussian smearing of 0.15 eV extrapolated to zero, and a dipole correction. Sites and saddles were run without spin, unless a test of each found a lower magnetic state. Each site and saddle is converged to 0.03 eV/Å on DFT's own forces, and each saddle's DFT curvature along its path is negative or nearly zero, unless a doubt says otherwise. Forces had an SCF tolerance of 1e-6 eV an atom, which is looser than the default. Each energy had the default, and the program's search for lower electronic states.", "PBEsol": "Converged in the same way at its own lattice constant (+0.1%), with a cutoff of 420 eV. r²SCAN+rVV10's points didn't give its barriers, so it had a search of its own, from those paths.", "RPBE": "Converged in the same way at its own lattice constant (+3.2%), with a cutoff of 420 eV. r²SCAN+rVV10's points didn't give its barriers, so it had a search of its own, from those paths.", "search": "The learned potential PET-MAD-S v1.6.0 and then PET-OMAD-S v1.0.0, corrected to this case's 11 r²SCAN+rVV10 points, proposed the structures. From 6 unlike places it found 3 sites and traced 4 paths between sites. Exchange with the surface's atoms isn't covered. Every energy here is DFT's, but which sites a saddle joins, and the stability of each point in other directions, rest on that corrected potential.", "left_out": "The energies have no zero-point or thermal part, and no spin–orbit coupling. The cell is neutral, and the surface has no defects but those named."}, "known_errors": ["Against 87 measured barriers on flat faces, mostly of metals, r²SCAN+rVV10's median error is 26% (0.08 eV), more often too high than too low, which misses our mark of 20%. Between cases that share an adatom or a substrate and differ by over 0.1 eV, it has the right order in 169 of 186 pairs, with a mean error of 47% of the mean difference. The measurements have errors too, and those of different laboratories sometimes differ severalfold. On the 67 that all three have, the median errors are 25% in r²SCAN+rVV10, 26% in PBEsol and 19% in RPBE.", "Against 26 measured adsorption energies of metal atoms, nearly all on metals, r²SCAN+rVV10's median error is 26% (0.53 eV; always guessing the measured median gives 15%), and it binds too strongly in 21. That misses our mark of 10%.", "A harder search from other starts, begun on another potential, was made for 24 random cases of this sort. It changed none of 31 barriers by over 0.03 eV, and 2 more had a value in only one of the searches. Rearranged structures are only met by chance, and it met one over 0.1 eV below the usual search's lowest in 1 of those cases. In one its lowest site was 1.6 eV (20%) higher.", "In 15 random cases on flat metals, two more layers with a finer k-mesh and more vacuum changed barriers by a mean of 0.01 eV (2% of their mean size) and at most 0.03 eV, and adsorption energies by a mean of 0.04 eV (1% or less of their mean size) and at most 0.14 eV. In 1 case the larger cell gave no barrier. In one more the two cells' lowest sites were unlike structures, 2.8 eV apart.", "In 11 random cases on flat metals, a wider cell changed barriers by a mean of 0.01 eV (3% of their mean size) and at most 0.07 eV, and adsorption energies by a mean of 0.04 eV (1% of their mean size) and at most 0.11 eV. In one more the two cells' lowest sites were unlike structures, 1.1 eV apart."], "meanings": "An adsorption energy is from the clean slab and the free atom, and is negative where the atom binds. A barrier for hopping is the highest saddle on the lowest route that was found from the adatom's lowest site to a copy of it, less that site's energy. A structure counts as rearranged, and not as a site, if an atom of the slab has left its place, or if the adatom lies over 2 Å below where it would touch the slab from above (by covalent radii).", "doubts": ["Some of these results are doubtful; see the notes after them."], "energies_eV": {"barrier for hopping, in the easiest direction": {"r²SCAN+rVV10": 0.442, "PBEsol": 0.475, "RPBE": 0.457}, "adsorption energy": {"r²SCAN+rVV10": -4.289, "PBEsol": -5.0, "RPBE": -4.319}}, "agreement_between_methods": ["The barrier for hopping spans 0.033 eV among these 3 methods, or 7% of their mean size.", "The adsorption energy spans 0.711 eV among these 3 methods, or 16% of their mean size.", "They agree on the sign of each energy that more than one of them gives."], "rates_per_second": {"about": "At 25, 100, 250 and 400 °C, for crossing one copy of that saddle from the site that its barrier counts from, by transition-state theory with no tunnelling or recrossing. The prefactors haven't been checked against measurements, and an error of 0.1 eV in a barrier changes a rate 49-fold at 25 °C and 5.6-fold at 400 °C.", "hopping, in the easiest direction": {"prefactor": "6.2e12, 7.8e12, 1.1e13, 1.4e13 (assumed to be kT/h, so these rates may be tenfold off or more)", "r²SCAN+rVV10": "2.1e5, 8.3e6, 6.0e8, 6.9e9", "PBEsol": "5.8e4, 3.0e6, 2.9e8, 3.9e9", "RPBE": "1.2e5, 5.2e6, 4.3e8, 5.3e9", "fastest_over_slowest": "3.6, 2.8, 2.1, 1.8"}}, "routes_in_r²SCAN+rVV10": {"barrier for hopping, in the easiest direction": "Routes of this height span the whole plane. On the corrected potential one of them has 3 moves, of 0.5, 0.5 and 1.9 Å, and advances by (2.6, 0.0) Å."}, "sites_and_saddles_in_r²SCAN+rVV10": {"lowest site": {"nearest_neighbours_A": "2 Zn at 1.88, 1 Zn at 2.01, 1 Zn at 2.20, 1 Zn at 2.24", "height_over_the_clean_slab's_outermost_atom_A": 0.7, "most_displaced_atom_of_the_slab": "Zn, by 1.01 Å, with its neighbours 1 C at 1.88, 1 Zn at 2.34, 1 Zn at 2.57, 1 Zn at 2.61, 1 Zn at 2.71 Å", "adatom's_Bader_charge_e": -1.39, "adatom's_Hirshfeld_moment_muB": 0.0, "change_in_the_work_function_eV": 0.09, "atoms_around_the_adatom_A": "C 0.00 0.00 0.00; Zn -1.85 -0.28 0.14; Zn 1.85 -0.28 0.14; Zn 0.00 2.00 -0.20; Zn 0.00 -2.11 -0.59; Zn 0.00 0.26 -2.22; Zn 2.65 2.02 -0.82; Zn -2.65 2.02 -0.82; Zn -2.64 -2.53 -0.80; Zn 2.64 -2.53 -0.80; Zn 1.26 -1.82 -3.16; Zn -1.26 -1.82 -3.16; Zn -2.52 0.39 -3.12; Zn 2.52 0.39 -3.12; Zn -3.99 -0.27 -0.83; Zn 3.99 -0.27 -0.83"}, "saddle of the hop": {"energy_over_the_lowest_site_eV": 0.442, "nearest_neighbours_A": "2 Zn at 1.90, 1 Zn at 1.97", "height_over_the_clean_slab's_outermost_atom_A": 1.47, "most_displaced_atom_of_the_slab": "Zn, by 0.71 Å", "adatom's_Bader_charge_e": -1.05, "adatom's_Hirshfeld_moment_muB": 0.0, "change_in_the_work_function_eV": 0.62, "adatom's_rough_share_of_the_motion_along_the_path": 0.31, "atoms_around_the_adatom_A": "C 0.00 0.00 0.00; Zn 1.57 0.68 -0.83; Zn -1.57 0.68 -0.83; Zn 0.00 -1.72 -0.95; Zn 0.00 2.75 -1.45; Zn 2.61 -1.67 -1.56; Zn -2.61 -1.67 -1.56; Zn 0.00 1.29 -3.83; Zn 1.27 -0.91 -3.83; Zn -1.27 -0.91 -3.83; Zn 2.62 2.86 -1.52; Zn -2.62 2.86 -1.52"}, "other site 1": {"energy_over_the_lowest_site_eV": 0.021, "nearest_neighbours_A": "3 Zn at 1.89, 1 Zn at 2.24", "height_over_the_clean_slab's_outermost_atom_A": 0.91, "most_displaced_atom_of_the_slab": "Zn, by 1.10 Å, with its neighbours 1 C at 2.24, 6 Zn at 2.74, 3 Zn at 2.80, 1 Zn at 3.18, 2 Zn at 3.19 Å", "adatom's_Bader_charge_e": -1.27, "adatom's_Hirshfeld_moment_muB": 0.0, "change_in_the_work_function_eV": 0.3, "atoms_around_the_adatom_A": "C 0.00 0.00 0.00; Zn 1.63 -0.95 -0.17; Zn 0.00 1.89 -0.17; Zn -1.63 -0.94 -0.17; Zn 0.00 0.00 -2.24; Zn 2.55 1.47 -1.04; Zn -2.56 1.48 -1.04; Zn 0.00 -2.95 -1.04; Zn 1.32 3.78 -1.01; Zn 3.93 -0.75 -1.01; Zn -1.32 3.78 -1.01; Zn 2.61 -3.03 -1.01; Zn -3.93 -0.75 -1.01; Zn -2.61 -3.03 -1.01; Zn -1.25 2.17 -3.33; Zn 2.51 0.00 -3.33; Zn 1.25 2.17 -3.34; Zn 1.25 -2.17 -3.33; Zn -1.26 -2.17 -3.33; Zn -2.51 0.00 -3.33"}}, "in_the_other_searches": {"PBEsol": {"lowest site": {"nearest_neighbours_A": "3 Zn at 1.89, 1 Zn at 2.23", "size_of_the_adatom's_moment_muB": 0.0}, "saddle of the easiest hop": {"place": "0.2 Å from an fcc hollow (above no atom of the second layer)", "nearest_neighbours_A": "2 Zn at 1.89, 1 Zn at 1.98", "size_of_the_adatom's_moment_muB": 0.0}}, "RPBE": {"lowest site": {"nearest_neighbours_A": "3 Zn at 1.93, 1 Zn at 2.28", "size_of_the_adatom's_moment_muB": 0.0}, "saddle of the easiest hop": {"nearest_neighbours_A": "2 Zn at 1.92, 1 Zn at 2.03", "size_of_the_adatom's_moment_muB": 0.0}}}, "clean_surface": {"work_function_eV": {"r²SCAN+rVV10": 3.97, "PBEsol": 3.94, "RPBE": 3.68}, "top_layer's_d_band_centre_from_the_Fermi_level_eV": {"r²SCAN+rVV10": {"Zn": -7.55}}}, "free_atom": {"moment_muB": {"r²SCAN+rVV10": 2.0, "PBEsol": 2.0, "RPBE": 2.0}}, "notes_on_the_results": {"doubts": ["At the lowest site one of the slab's atoms has moved by 1.0 Å, so the adatom is partly embedded or the surface has buckled under it."]}, "run_times": ["r²SCAN+rVV10 relaxation of a bulk metal in the DFT code (2 atoms): 10 s on 8 vCPUs (AMD EPYC).", "r²SCAN+rVV10 relaxation of a clean slab (64 atoms): 138 s on 16 vCPUs (AMD EPYC).", "search for sites and paths on the learned potential PET-MAD-S v1.6.0 (65 atoms): 116 s on 8 vCPUs (Intel Xeon).", "r²SCAN+rVV10 single points that steer the search in the DFT code, 2 runs (65 atoms): 9 to 14 s each on one H100.", "search for sites and paths on the learned potential PET-OMAD-S v1.0.0, corrected to the DFT points so far, 10 runs (65 atoms): 65 to 164 s each on 8 vCPUs (AMD EPYC, Intel Xeon).", "r²SCAN+rVV10 points that settle a minimum, and its search for lower states, in the DFT code, 2 runs (65 atoms): 27 to 35 s each on one H100.", "r²SCAN+rVV10 points that settle a saddle, and its search for lower states, in the DFT code (65 atoms): 34 s on one H100.", "r²SCAN+rVV10 single point of a clean slab, with the search for lower states, in the DFT code (64 atoms): 156 s on 16 vCPUs (AMD EPYC).", "r²SCAN+rVV10 states of a free atom in the DFT code (1 atoms): 32 s on 8 vCPUs (AMD EPYC).", "PBEsol relaxation of a bulk metal in the DFT code (2 atoms): 8 s on 8 vCPUs (AMD EPYC).", "PBEsol relaxation of a clean slab, 2 runs (64 atoms): 14 to 156 s each on 16 vCPUs (AMD EPYC).", "PBEsol single point of a clean slab, with the search for lower states, in the DFT code (64 atoms): 84 s on 16 vCPUs (AMD EPYC).", "PBEsol states of a free atom in the DFT code (1 atoms): 39 s on 8 vCPUs (AMD EPYC).", "PBEsol points that settle a minimum, and its search for lower states, in the DFT code, 3 runs (65 atoms): 21 to 32 s each on one H100.", "PBEsol points that settle a saddle, and its search for lower states, in the DFT code (65 atoms): 42 s on one H100.", "PBEsol single points that steer the search in the DFT code, 2 runs (65 atoms): 9 to 13 s each on one H100.", "RPBE relaxation of a bulk metal in the DFT code (2 atoms): 8 s on 8 vCPUs (AMD EPYC).", "RPBE relaxation of a clean slab, 2 runs (64 atoms): 20 to 102 s each on 16 vCPUs (AMD EPYC, Intel Xeon).", "RPBE single point of a clean slab, with the search for lower states, in the DFT code (64 atoms): 134 s on 16 vCPUs (Intel Xeon).", "RPBE states of a free atom in the DFT code (1 atoms): 84 s on 8 vCPUs (AMD EPYC 9755).", "RPBE points that settle a minimum, and its search for lower states, in the DFT code, 3 runs (65 atoms): 23 to 39 s each on one H100.", "RPBE points that settle a saddle, and its search for lower states, in the DFT code (65 atoms): 28 s on one H100.", "RPBE single points that steer the search in the DFT code, 2 runs (65 atoms): 9 to 12 s each on one H100."]}